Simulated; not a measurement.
{"formula": "KNaMnCl4", "space_group": "P2_1/m", "property": "magnetic ground state among collinear orders", "method": {"name": "r²SCAN+U+rVV10 (U = 1.7 eV on Mn)", "program": "dft", "known_error": "On oxides and halides with a U in our tests, it told rightly whether a magnet has a net moment or is an antiferromagnet in 158 of 184, missed measured ordered moments by 0.3 μB on average, and gave an order to 10 of 11 that really have none. Its competing phases and elements may have used any of our builds. Put on one zero, their energies agreed within 0.13 meV per atom in nine of ten, but about one magnetic run in fifty ended in another state."}, "notes": ["The moments are spins alone, and a site's is that within a sphere whose radius is about 0.4 of its atom's shortest bond.", "A label such as Cl1 counts that element's sites, in the structure's order.", "In our tests on five chlorides and bromides, the gap in r²SCAN with a U was up to 1.5 eV too narrow."], "caution": "Some of these results are doubtful; see the notes after them.", "structure": {"cell": {"a": 6.812, "b": 6.913, "c": 8.262, "beta": 106.63}, "sites": [["K", "2e", 0.2343, 0.25, 0.0508], ["Na", "2e", 0.2143, 0.25, 0.5561], ["Mn", "2e", 0.7544, 0.25, 0.671], ["Cl", "2e", 0.5269, 0.25, 0.4], ["Cl", "2e", 0.5631, 0.25, 0.8655], ["Cl", "4f", -0.0001, 0.4966, 0.2745]], "relaxed_in": "r²SCAN+U+rVV10 (U = 1.7 eV on Mn)", "starting_structure": "a calculated one from the Alexandria database"}, "values": {"magnetic_order": "antiferromagnetic", "kind_of_order_is_decided_in_this_method": true, "net_moment_μB_per_formula_unit": 0.0, "site_moments_μB": {"Mn": [4.29, -4.29], "Cl1": [0.03, -0.03], "Cl2": [0.04, -0.04], "Cl3": [0.04, -0.04]}, "list_of_orders": [{"order": "spins opposed in all of the Mn–Mn pairs at 5.13 Å, none at 6.04 Å, none at 6.50 Å and all at 6.81 Å", "energy_meV_per_magnetic_atom": -1.1}, {"order": "spins opposed in all of the Mn–Mn pairs at 5.13 Å, none at 6.04 Å, all at 6.50 Å and all at 6.81 Å", "energy_meV_per_magnetic_atom": -1.0}, {"order": "spins opposed in all of the Mn–Mn pairs at 5.13 Å, all at 6.04 Å, none at 6.50 Å and none at 6.81 Å", "energy_meV_per_magnetic_atom": -1.0}, {"order": "the ground state's order (spins opposed in all of the Mn–Mn pairs at 5.13 Å, all at 6.04 Å, all at 6.50 Å and none at 6.81 Å)", "energy_meV_per_magnetic_atom": -1.0}, {"order": "parallel spins", "energy_meV_per_magnetic_atom": 0}]}, "ground_state": {"method": "r²SCAN+U+rVV10", "program": "dft", "energy_above_hull_meV_per_atom": 79}, "notes_on_the_results": {"notes": ["By their coarse meshes of k-points, the list's energies can be several meV off.", "Spins are opposed in all of the Mn–Mn pairs at 5.13 Å and in all at 6.04 Å. The spins form alternating (010) layers, 3.5 Å apart.", "This is the lowest state found from ten collinear starts. The list's distances and energies, per Mn, are from rougher runs with fewer k-points, on the structure relaxed from parallel spins. With the full k-points, and relaxed only where that promised a gain, this state lies 1.0 meV per Mn below parallel spins. Relaxing this order promised next to no gain, so its structure is the one to which the parallel start relaxed. The order that is lowest in the list has no final run to set against this one, so the pattern of the opposed spins is in doubt. The list leaves out further states, from −1.0 up."]}}